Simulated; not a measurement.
{"material": "amorphous Si₅₈C₁₉H₁₆O₇ at 2.292 g/cm³", "nominal_atomic_percent": {"C": 19.0, "H": 16.0, "O": 7.0, "Si": 58.0}, "how_its_cells_were_made": "Learned potentials (NEPs) cooled 6 melts of about 113 atoms (starting temperature 2900 to 3400 K) at 6.5 to 28 K/ps, at the stated density. Of several coolings of each, the amorphous one of lowest energy was annealed by the learned potential PET-MAD. The amorphous ones were 5 from the NEP fitted to PBEsol. VASP, in r²SCAN+rVV10 without spin, then relaxed each glass's atoms at 0 K. Springs hindered gas molecules from forming while it was hot, and O from bonding to C or H. The density is an input. So fast a quench leaves far more dangling bonds than a real film has, and the composition may really crystallise or unmix.", "remarks": ["Some of these results are doubtful; see the notes after them."], "cell": "Number 4 of 5. One cell's values scatter about the glass's.", "atoms_in_the_cell": {"C": 21, "H": 18, "O": 8, "Si": 65}, "structure": {"method": "A learned potential's quench, last relaxed in r²SCAN+rVV10 by our DFT code.", "cubic_cell_side_angstrom": 11.723, "positions_angstrom": {"C": [[9.45, 7.9, 3.06], [2.09, 10.96, 0.37], [10.16, 6.86, 0.14], [0.17, 8.96, 10.54], [9.11, 9.27, 0.11], [8.01, 6.05, 4.93], [9.69, 5.64, 7.58], [1.07, 9.45, 7.54], [2.74, 8.88, 3.31], [8.31, 4.36, 11.6], [11.66, 9.43, 1.72], [2.65, 8.03, 0.44], [10.95, 0.78, 7.68], [9.71, 3.65, 5.2], [11.04, 0.0, 11.59], [0.67, 4.0, 4.08], [10.1, 8.29, 6.48], [1.71, 11.32, 9.31], [1.04, 6.74, 2.72], [9.89, 4.95, 2.5], [6.94, 6.3, 2.09]], "H": [[5.6, 7.38, 5.53], [2.75, 0.22, 2.91], [3.68, 2.42, 6.55], [6.22, 8.58, 3.48], [2.48, 5.1, 10.44], [2.93, 2.8, 11.41], [7.78, 10.35, 4.16], [1.34, 1.69, 10.85], [3.94, 4.39, 6.8], [7.51, 8.83, 5.18], [1.81, 1.72, 1.28], [2.58, 2.7, 2.51], [11.64, 2.49, 0.36], [2.74, 1.76, 8.18], [9.99, 9.37, 6.6], [5.77, 5.04, 6.22], [11.12, 4.37, 0.03], [0.92, 6.18, 11.59]], "O": [[7.34, 6.94, 11.09], [7.41, 7.49, 7.31], [9.7, 10.53, 9.28], [10.82, 6.26, 4.83], [9.1, 7.82, 9.31], [5.56, 5.04, 0.01], [2.99, 5.26, 1.28], [0.06, 8.81, 4.45]], "Si": [[2.8, 5.08, 7.43], [8.55, 6.32, 3.09], [3.16, 1.9, 5.27], [6.1, 0.89, 2.86], [2.38, 3.48, 3.76], [1.59, 0.18, 5.53], [3.87, 8.81, 1.71], [11.46, 7.1, 10.58], [1.92, 6.48, 1.09], [1.76, 0.36, 1.83], [3.03, 10.2, 4.66], [0.88, 8.59, 3.04], [9.57, 5.4, 5.71], [0.73, 3.97, 7.67], [6.21, 8.13, 2.06], [0.21, 7.9, 7.03], [7.65, 9.96, 1.02], [3.27, 0.65, 9.03], [3.52, 5.73, 9.55], [9.34, 0.23, 8.51], [5.86, 11.66, 6.55], [8.98, 7.35, 7.73], [11.54, 3.25, 5.49], [11.13, 0.96, 5.66], [8.22, 2.96, 6.17], [0.79, 11.37, 7.68], [8.77, 7.7, 10.92], [11.56, 5.42, 3.38], [1.21, 9.32, 0.36], [10.56, 1.82, 11.3], [10.34, 10.18, 10.77], [7.08, 7.51, 5.69], [9.96, 0.79, 3.43], [2.85, 9.22, 6.78], [6.75, 4.62, 5.18], [10.14, 8.34, 1.44], [7.04, 5.64, 0.36], [7.27, 2.86, 2.57], [10.35, 8.0, 4.62], [5.26, 4.26, 10.28], [7.86, 1.32, 10.12], [1.56, 9.43, 9.33], [6.61, 11.29, 11.13], [4.15, 2.18, 10.8], [5.18, 0.86, 0.7], [9.93, 5.06, 0.59], [4.46, 10.57, 8.02], [3.9, 10.73, 0.32], [8.42, 2.52, 0.44], [4.67, 0.25, 4.59], [11.43, 5.98, 8.35], [5.99, 4.83, 2.9], [4.99, 9.77, 10.16], [8.0, 11.23, 2.99], [3.37, 8.02, 10.34], [3.7, 5.14, 2.82], [7.95, 0.63, 6.65], [10.98, 2.44, 8.8], [7.59, 3.73, 9.91], [9.07, 3.92, 8.16], [11.32, 11.34, 1.79], [2.68, 6.99, 3.85], [1.1, 0.23, 10.9], [2.24, 6.97, 6.16], [9.46, 3.26, 3.36]]}}, "density": {"method": "It's an input.", "g_per_cm3": 2.29}, "pressure": {"method": "The static pressure at that density, in r²SCAN+rVV10 by our DFT code.", "known_error": "It was within 1.5 GPa of VASP's in 19 films. It depends on the quench, and isn't a prediction of a deposited film's stress.", "gpa": -1.2}, "thermal_conductivity": {"method": "Calculated by the harmonic theory of Allen and Feldman, in r²SCAN+rVV10 without spin, by our plane-wave PAW DFT code. That relaxed the cell's atoms again at its volume, to 0.003 eV/Å, and found its force constants by perturbation theory, at 500 eV and the k-point (¼, ¼, ¼). They were interpolated to 4×4×4 wavevectors, with the long-ranged forces of the Born charges. A mode's diffusivity sums its couplings to the others by the heat flux, and we gave that sum's delta function a Gaussian's standard deviation of 1.3 meV, which is four spacings of the lower half of the modes. The modes have Bose–Einstein statistics, and the structure is frozen at every temperature. Anharmonicity, the long free paths of sound waves, any electrons' heat and a film's interfaces are left out.", "known_error": "It failed its check, and can read far too low. For 17 films of silicon nitride, silicon and carbon at room temperature, it gave a median 0.7 of the measured value, and 0.4 to 1.0 for eight in ten. It told them apart no better than one constant does. Hydrogenated silicon came out at a third of the measured value, and a bulk diamond-like carbon at under a tenth. Three carbon films read 0.8 to 1.5 at room temperature, and 0.4 to 0.9 at 100 K.", "cautions": ["Some of these results are doubtful; see the notes after them."], "at_300_k_w_per_m_k": 0.681, "along_x_y_and_z_at_300_k_w_per_m_k": [0.612, 0.672, 0.758], "by_temperature_w_per_m_k": {"100 K": 0.345, "150 K": 0.487, "200 K": 0.579, "250 K": 0.639, "300 K": 0.681, "400 K": 0.732, "500 K": 0.76, "600 K": 0.776}, "notes_on_the_results": {"cautions": ["In this cell, halving or doubling the Gaussian changes the value at 100 K by 14%."]}}, "dielectric_response": {"method": "Perturbation theory in r²SCAN+rVV10 by our DFT code, on a shifted 2×2×2 mesh, with the ions' part from the harmonic modes at Γ. One soft mode can dominate that part in a cell.", "known_error": "These weren't checked against measurements, and defect levels in a quenched cell's gap can inflate them. In 16 cells the electronic constant was a median 7% above that of a method in VASP, and the static one 11%.", "electronic_dielectric_constant": 9.55, "static_dielectric_constant": 12.2, "mean_born_charges_e": {"C": -2.81, "H": -0.56, "O": -2.43, "Si": 1.36}}, "notes_on_the_results": {"remarks": ["1 of the 6 melts ended with crystallites or stacked layers, and is left out."]}, "run_times": ["r²SCAN+rVV10 relaxation, perturbation theory with a field and Allen–Feldman sums in our DFT code (112 atoms): 899 s on 16 vCPUs (AMD EPYC)."]}